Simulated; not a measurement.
{"formula": "SeF", "space_group": "P1", "property": "band gap under pressure", "method": {"name": "r²SCAN+rVV10, from cells of slightly less and more volume with the shape and atoms relaxed, at 0 K", "program": "dft", "known_error": "In our tests of r²SCAN on nine mostly stiff crystals without moments, the gap's dE/d ln V was on average 1.0 eV from the measured one and its dE/dP 7 meV per GPa, though a soft crystal's error per GPa can be many times that."}, "notes": ["Its molecules, chains or layers are only weakly bound to one another, so the modulus, and any slope per GPa, is rough.", "The remaining notes are on the crystal's structure and ground state.", "The gap of a halide in r²SCAN+rVV10 is typically 25 to 35% too narrow, by our tests."], "caution": "The crystal's structure or ground state is in some doubt; see the notes after the results.", "structure": {"cell": {"a": 4.871, "b": 4.538, "c": 7.569, "alpha": 100.03, "beta": 103.29, "gamma": 98.06}, "sites": [["Se", "1a", 0, 0, 0], ["Se", "1a", 0.1089, 0.6205, 0.666], ["Se", "1a", 0.4187, 0.0013, 0.233], ["Se", "1a", 0.6628, 0.6648, 0.0945], ["F", "1a", 0.1384, 0.4414, 0.4505], ["F", "1a", 0.4356, 0.895, 0.6951], ["F", "1a", 0.7475, 0.4046, 0.6141], ["F", "1a", 0.944, 0.8885, 0.5719]], "relaxed_in": "r²SCAN+rVV10", "starting_structure": "a calculated one from the Alexandria database"}, "values": {"gap_slope_with_pressure_meV_per_GPa": -134, "gap_slope_with_log_volume_eV": 1.62, "least_direct_gap_slope_with_log_volume_eV": 1.83, "hydrostatic_bulk_modulus_GPa": 12.1}, "ground_state": {"method": "r²SCAN+rVV10", "program": "dft", "energy_above_hull_meV_per_atom": 38, "band_gap_eV": 1.72, "magnetic_order": "none"}, "notes_on_the_results": {"notes": ["With 2% less and more volume (steps of 0.02 in ln V), and the shape and atoms relaxed, the pressure changes by +0.26 and −0.22 GPa, which is a bulk modulus of 12.1 GPa. Each 1% of volume changes a by 0.11%, b by 0.44% and c by 0.48%, and the angles too.", "The r²SCAN+rVV10 gap changes by −33 meV when squeezed and by +32 meV when stretched, so dE/d ln V is 1.62 eV and dE/dP is −134.4 meV per GPa.", "The least direct gap changes by −37 meV when squeezed and by +36 meV when stretched, so its dE/d ln V is 1.83 eV and its dE/dP is −152.0 meV per GPa.", "The remaining notes are on the crystal's structure and ground state.", "The crystal's relaxation moved far from the starting structure."]}, "run_times": {"this_property": ["r²SCAN+rVV10 relaxation in a fixed cell, 11 runs (8 atoms, 280 k-points): from 9 s (2 steps) to 90 s (7 steps) on 16 vCPUs, summing to 6.2 min.", "r²SCAN+rVV10 single point with band energies, 3 runs (8 atoms, 72 k-points, bands at 112 k-points): 6 to 16 s each on 16 vCPUs, summing to 36 s.", "Together these used 1.8 vCPU-hours."]}}